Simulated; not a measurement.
{"formula": "AgSn3Se4", "space_group": "I4/mmm", "property": "optical response and colour of a metal", "method": {"name": "r²SCAN+rVV10", "program": "dft", "known_error": "In our tests on 21 metals, its reflectance near 633 nm missed the measured one by 4 percentage points in the median, but by 19 to 28 in copper, TiN and AuAl₂, and in an earlier test by 38 in VN."}, "notes": ["The spectrum is that of independent particles, without local fields or spin–orbit coupling. The free electrons' damping isn't calculated, but taken as 0.1 eV. The transitions between bands are smeared by 0.1 eV, and their lifetimes, which would smooth peaks and dips, are left out.", "A reflectance is a flat surface's at normal incidence, and the colour is that of its mirror reflection in daylight. They and ε are means over polarisations. The film is free-standing and has that mean ε, and the sunlight is AM1.5G. The sphere is far smaller than the wavelength, and a value for a range is a mean over photon energy.", "The lowest plasmon is taken as the first energy at which ε₁ rises through zero with an ε₂ under 2, or under 5 if that zero is sharp. The strongest peak of energy loss can lie far higher. Over 8 eV ε₁ often grazes zero, so the plasmon can be many eV wide, and another zero could have counted. Its energy hasn't been tested against measurement."], "structure": {"cell": {"a": 5.828, "c": 11.641}, "sites": [["Ag", "2a", 0, 0, 0], ["Sn", "2b", 0, 0, 0.5], ["Sn", "4d", 0, 0.5, 0.25], ["Se", "4c", 0, 0.5, 0], ["Se", "4e", 0, 0, 0.2471]], "relaxed_in": "r²SCAN+rVV10", "starting_structure": "a calculated one from the Alexandria database"}, "values": {"unscreened_plasma_energy_of_free_electrons_eV": 3.58, "least_unscreened_plasma_energy_over_polarisations_eV": 3.38, "polarisation_of_plasmon_and_onset": "none, as they are those of the mean ε", "lowest_plasmon_eV": 15.66, "interband_onset_eV": null, "reflectance_percent": {"450 nm": 61, "550 nm": 53, "633 nm": 53, "650 nm": 52}, "permittivity_at_633_nm": {"ε1": 14, "ε2": 25}, "interband_ε2": {"0.5 eV": 35, "0.75 eV": 14, "1 eV": 9.2, "1.25 eV": 7.5, "1.5 eV": 13, "2 eV": 26, "3 eV": 16, "5 eV": 6.6}, "colour_CIELAB": {"L*": 78, "a*": 3, "b*": -6, "C*": 7}, "sunlight_absorbed_by_an_opaque_piece_percent": 49, "daylight_through_a_10_nm_film_percent": 17, "width_of_hyperbolic_range_eV": 0.0, "absorption_of_a_small_sphere_in_water_um2_per_um3": {"400 to 700 nm": 10, "700 to 1350 nm": 5.0}, "mean_interband_ε2_from_800_to_2500_nm": 13}, "ground_state": {"method": "r²SCAN+rVV10", "program": "dft", "energy_above_hull_meV_per_atom": 40, "magnetic_order": "none"}, "notes_on_the_results": {"notes": ["The free electrons' plasma energy is 3.58 eV (3.7 across c and 3.4 along c). The mean ε₁ first rises through zero at 0.99 eV, but with an ε₂ of 11 that is too damped to count as a plasmon. The lowest zero that is sharp, or has little loss, is the plasmon at 15.66 eV. By axis, the lowest plasmons are: none under 8 eV (a zero at 0.96 eV is too damped) across c and 1.01 eV along c.", "Up to 8 eV, the mean ε₂ of the transitions between bands has a local peak of 29 at 2.6 eV. It is already over 1 at 0.3 eV, the lowest energy that is looked at, so no onset is given. A clear window, in which it stays under 1 just above the plasmon, is looked for only where the plasmon lies under 5 eV.", "At 633 nm, depending on the polarisation, it reflects 54% across c and 50% along c, a contrast of 4 points.", "Between 0.5 and 5 eV, a small sphere of it in water absorbs with its most prominent peak at 0.98 eV, where its cross-section for each volume is 11 μm² per μm³ and ε is −2.3 + 5.0i for the polarisation that absorbs most. By 5 eV that cross-section has risen further, to 82. The sphere's plasmon needs ε₁ near −3.5 and a small ε₂.", "From 2.58 eV to 2.69 eV, ε₁ is negative for one polarisation and positive for another. But to count as hyperbolic it has to be larger in size than ε₂ in both, and no such range is 0.05 eV wide. Within that stretch it comes nearest at 2.67 eV, where ε is −2.2 + 23i across c and 4.1 + 40i along c."]}, "run_times": {"this_property": ["r²SCAN+rVV10 single point with independent-particle optics (8 atoms, 288 k-points, 144-point k-mesh for the optics, 119 bands, k·p interpolation between the k-points): 50 s on 4 vCPUs (AMD EPYC)."]}}